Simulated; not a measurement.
{"formula": "CaMg2Au", "space_group": "Cmcm", "property": "phonon spectrum", "method": {"name": "harmonic phonons by finite displacements in r²SCAN", "program": "The DFT code for the forces and phonopy 4.13 for the interpolation, with our own scripts for the force constants and sums", "known_error": "In our tests on crystals that r²SCAN makes metals without moments, the entropy at 298 K was typically 2% from the measured one and at worst 13% too low (13 crystals), the highest optical frequency at Γ, without any longitudinal shift, typically 4% and at worst 14% (14), and the zone's boundary wasn't tested."}, "notes": ["The force constants are from frozen waves at 12 distinct wavevectors, on a superlattice that is at least 16 Å across.", "The electrons are smeared by 0.15 eV, which weakens any anomaly that comes from the Fermi surface.", "The sums over the modes are given whether or not the crystal survives to each temperature, and leave out anharmonicity, thermal expansion and the electrons' part.", "The k-points can move a metal's low modes far: in our tests a denser mesh raised one by half in one metal, and made a large imaginary one real in another.", "An instability that the Fermi surface causes between the calculated wavevectors could be missed, as could a weak one to a uniform strain.", "The Debye temperature is that of a Debye spectrum with the same mean frequency, and can lie far from the usual one, which rests on the sound waves.", "The dispersion's lines are in the reciprocal axes of the conventional cell, and run from Γ up to the wave that doubles the primitive cell. A point with * is interpolated, which is least sure for the lowest branches, and can make a real mode imaginary.", "Wavevectors q are in the reciprocal axes of the conventional cell. After ≡ comes the shortest equivalent one.", "The values leave out spin–orbit coupling."], "values": {"has_imaginary_modes": false, "highest_frequency_cm-1": 258, "optical_frequencies_at_gamma_cm-1": [57, 71, 82, 104, 126, 126, 129, 144, 150, 152, 177, 186, 197, 202, 209, 209, 223, 235, 237, 244, 251], "frequencies_at_zone_boundary_cm-1": {"q = (0, 0, 1/2)": [38, 38, 52, 52, 66, 66, 111, 111, 134, 134, 136, 136, 177, 177, 191, 191, 192, 192, 226, 226, 236, 236, 246, 246], "q = (1, 0, 0) ≡ (0, 1, 0)": [43, 54, 67, 68, 72, 77, 96, 107, 126, 144, 152, 160, 174, 175, 185, 189, 191, 199, 205, 230, 231, 241, 247, 258], "q = (1/2, 1/2, 1/2)": [58, 58, 66, 66, 84, 84, 109, 109, 130, 130, 145, 145, 167, 167, 174, 174, 206, 206, 220, 220, 236, 236, 247, 247], "q = (1/2, 1/2, 0)": [59, 59, 61, 66, 80, 80, 108, 121, 127, 128, 144, 153, 161, 162, 174, 191, 196, 196, 218, 230, 231, 236, 249, 256], "q = (1, 0, 1/2) ≡ (0, 1, 1/2)": [63, 63, 65, 65, 68, 68, 102, 102, 134, 134, 163, 163, 166, 166, 189, 189, 189, 189, 218, 218, 236, 236, 252, 252]}, "dispersion_cm-1": {"(ζ, 0, 0)": {"ζ = 0": [0, 0, 0, 57, 71, 82, 104, 126, 126, 129, 144, 150, 152, 177, 186, 197, 202, 209, 209, 223, 235, 237, 244, 251], "ζ = 1/4*": [42, 48, 58, 61, 72, 75, 109, 116, 129, 134, 143, 145, 153, 173, 181, 189, 193, 204, 218, 229, 231, 237, 248, 250], "ζ = 1/2*": [58, 59, 63, 66, 79, 81, 110, 121, 122, 133, 153, 158, 160, 161, 162, 191, 193, 200, 220, 228, 233, 233, 247, 256], "ζ = 3/4*": [53, 60, 61, 68, 74, 75, 105, 116, 119, 139, 158, 160, 162, 172, 175, 183, 188, 204, 219, 228, 232, 232, 250, 254], "ζ = 1": [43, 54, 67, 68, 72, 77, 96, 107, 126, 144, 152, 160, 174, 175, 185, 189, 191, 199, 205, 230, 231, 241, 247, 258]}, "(0, ζ, 0)": {"ζ = 0": [0, 0, 0, 57, 71, 82, 104, 126, 126, 129, 144, 150, 152, 177, 186, 197, 202, 209, 209, 223, 235, 237, 244, 251], "ζ = 1/4*": [16, 20, 29, 58, 71, 81, 103, 121, 127, 128, 149, 150, 153, 179, 186, 196, 200, 208, 208, 225, 234, 239, 244, 253], "ζ = 1/2*": [30, 37, 52, 63, 72, 79, 100, 114, 127, 132, 147, 155, 162, 183, 186, 191, 196, 205, 206, 228, 232, 240, 245, 256], "ζ = 3/4*": [40, 49, 64, 67, 72, 78, 97, 109, 126, 143, 145, 158, 170, 182, 186, 188, 192, 201, 205, 230, 231, 241, 247, 258], "ζ = 1": [43, 54, 67, 68, 72, 77, 96, 107, 126, 144, 152, 160, 174, 175, 185, 189, 191, 199, 205, 230, 231, 241, 247, 258]}, "(0, 0, ζ)": {"ζ = 0": [0, 0, 0, 57, 71, 82, 104, 126, 126, 129, 144, 150, 152, 177, 186, 197, 202, 209, 209, 223, 235, 237, 244, 251], "ζ = 1/8*": [11, 15, 19, 56, 70, 81, 104, 123, 129, 129, 141, 149, 156, 179, 186, 195, 202, 204, 214, 224, 235, 237, 244, 251], "ζ = 1/4*": [21, 28, 36, 54, 66, 78, 105, 120, 130, 132, 137, 145, 163, 183, 185, 191, 199, 200, 219, 225, 235, 237, 244, 250], "ζ = 3/8*": [30, 41, 44, 56, 60, 73, 107, 116, 133, 133, 135, 140, 170, 183, 188, 188, 194, 196, 224, 227, 235, 236, 245, 248], "ζ = 1/2": [38, 38, 52, 52, 66, 66, 111, 111, 134, 134, 136, 136, 177, 177, 191, 191, 192, 192, 226, 226, 236, 236, 246, 246]}}, "density_of_states": {"bin_width_cm-1": 20, "percent_of_modes": [0, 1, 8, 13, 2, 8, 8, 9, 10, 11, 7, 13, 8]}, "mean_frequency_cm-1": 153, "mean_frequency_by_element_cm-1": {"Ca": 146, "Mg": 197, "Au": 71}, "debye_temperature_of_the_mean_frequency_K": 293, "widest_gap_cm-1": 12, "branch_groups": [{"branches": 6, "range_cm-1": [0, 84], "kinetic_energy_percent": {"Au": 91}}, {"branches": 18, "range_cm-1": [96, 258], "kinetic_energy_percent": {"Mg": 65, "Ca": 32}}], "zero_point_energy_meV_per_atom": 28.4, "vibrational_free_energy_meV_per_atom": {"50 K": 28, "100 K": 23, "200 K": 2, "298 K": -31, "600 K": -174, "1000 K": -423}, "vibrational_entropy_J_per_K_mol_atoms": {"50 K": 4.6, "100 K": 13.3, "200 K": 27.0, "298 K": 36.2, "600 K": 53.2, "1000 K": 65.8}, "isochoric_heat_capacity_J_per_K_mol_atoms": {"50 K": 8.3, "100 K": 16.7, "200 K": 22.3, "298 K": 23.7, "600 K": 24.6, "1000 K": 24.8}, "isochoric_specific_heat_at_298_K_J_per_g_K": 0.331, "mean_on_site_force_constant_N_per_m": {"Ca": 54, "Mg": 58, "Au": 68}, "rms_displacement_along_one_axis_at_298_K_Å": {"Ca": 0.114, "Mg": 0.112, "Au": 0.104}, "rms_displacement_along_one_axis_at_0_K_Å": {"Ca": 0.057, "Mg": 0.062, "Au": 0.037}, "rms_displacement_by_axis_at_298_K_Å": {"Ca": {"a": 0.112, "b": 0.101, "c": 0.126}, "Mg": {"a": 0.112, "b": 0.12, "c": 0.105}, "Au": {"a": 0.098, "b": 0.109, "c": 0.103}}}, "structure": {"cell": {"a": 4.343, "b": 10.653, "c": 8.259}, "sites": [["Ca", "4c", 0, 0.0566, 0.25], ["Mg", "8f", 0, 0.345, 0.0571], ["Au", "4c", 0, 0.7687, 0.25]], "relaxed_in": "r²SCAN", "starting_structure": "a calculated one from the Materials Cloud three-dimensional crystals database, as copied in the data set Massive Atomic Diversity"}, "ground_state": {"method": "r²SCAN", "program": "dft", "energy_above_hull_meV_per_atom": 0, "magnetic_order": "none"}, "notes_on_the_results": {"notes": ["The zone's boundary is listed only where a wave doubles the cell. The softest mode there has 79% of its kinetic energy on Au, 11% on Mg and 10% on Ca, and moves the atoms mostly along b. Au moves furthest."]}, "run_times": {"this_property": ["r²SCAN single point (8 atoms, 576 k-points): 32 s on 4 vCPUs (AMD EPYC).", "r²SCAN single point, 64 runs: from 15 s (8 atoms, 576 k-points) to 5.7 min (48 atoms, 96 k-points) on 16 vCPUs, summing to 1.8 h.", "phonopy, phonon spectrum and thermal properties from given force constants (8 atoms): 2 s on 4 vCPUs (AMD EPYC).", "phonopy, phonon density of states from given force constants (8 atoms): 2 s on 4 vCPUs (AMD EPYC).", "phonopy, phonon dispersion from given force constants (8 atoms): 2 s on 4 vCPUs (AMD EPYC).", "Together these used 29 vCPU-hours."]}}